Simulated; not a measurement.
{"formula": "AgCrSnSe3", "space_group": "Cmcm", "property": "band gap and magnetic moments under pressure", "method": {"name": "r²SCAN, from cells of slightly less and more volume with the shape and atoms relaxed, at 0 K", "program": "dft", "known_error": "In our tests of r²SCAN on nine mostly stiff crystals without moments, the gap's dE/d ln V was on average 1.0 eV from the measured one and its dE/dP 7 meV per GPa, though a soft crystal's error per GPa can be many times that, and those tests say nothing of a magnet's slopes."}, "notes": ["The slopes leave out spin–orbit coupling, which can change them.", "The remaining notes are on the crystal's structure and ground state.", "r²SCAN can choose the wrong magnetic order, or give one to a crystal that really has none."], "caution": "Some of these results are doubtful; see the notes after them.", "structure": {"cell": {"a": 3.771, "b": 14.63, "c": 10.288}, "sites": [["Ag", "4c", 0, 0.3225, 0.25], ["Cr", "4a", 0, 0, 0], ["Sn", "4c", 0, 0.6703, 0.25], ["Se", "4c", 0, 0.0372, 0.25], ["Se", "8f", 0, 0.3835, 0.0194]], "relaxed_in": "r²SCAN", "starting_structure": "a calculated one from the Open Quantum Materials Database"}, "values": {"gap_slope_with_pressure_meV_per_GPa": null, "gap_slope_with_log_volume_eV": null, "least_direct_gap_slope_with_log_volume_eV": -0.92, "log_moment_slope_with_log_volume": 0.2, "hydrostatic_bulk_modulus_GPa": 37.7}, "ground_state": {"method": "r²SCAN", "program": "dft", "energy_above_hull_meV_per_atom": 56, "band_gap_eV": 0.59, "band_gap_with_spin_orbit_eV": 0.57, "magnetic_order": "antiferromagnetic"}, "notes_on_the_results": {"notes": ["With 2% less and more volume (steps of 0.02 in ln V), and the shape and atoms relaxed, in the same magnetic order, the pressure changes by +0.76 and −0.75 GPa, which is a bulk modulus of 37.7 GPa. Each 1% of volume changes a by 0.23%, b by 0.87% and c by −0.10%.", "The r²SCAN gap changes by +56 meV when squeezed and by −48 meV when stretched. Those make no single slope. The squeezed side alone gives a dE/d ln V of −2.81 eV and the stretched side −2.40, and neither counts as a result.", "The least direct gap changes by +21 meV when squeezed and by −16 meV when stretched, so its dE/d ln V is −0.92 eV and its dE/dP is 24.5 meV per GPa.", "The integral of the spin density's size, which is 0.61 μB per atom, changes by −0.39% when squeezed and by +0.42% when stretched, so d ln m/d ln V is 0.20.", "A slope of under 1 eV in the volume is within the method's error, so even its sign is unsure.", "The remaining notes are on the crystal's structure and ground state.", "Without a U, the gap in r²SCAN of a compound with moments on an open d shell can be several times too narrow."]}, "run_times": {"this_property": ["r²SCAN relaxation in a fixed cell, 6 runs (24 atoms, 72 k-points, spin-polarised): from 73 s (4 steps) to 1.7 min (5 steps) on 16 vCPUs (AMD EPYC), summing to 8.9 min.", "r²SCAN single point with band energies, 3 runs (24 atoms, 72 k-points, bands at 29 k-points, spin-polarised): 38 to 54 s each on 16 vCPUs (AMD EPYC), summing to 2.2 min.", "Together these used 2.9 vCPU-hours."]}}